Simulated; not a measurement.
{"material": "amorphous Si₆₇Al₃₃ oxide", "family": "silicate glasses and oxynitrides", "design": {"base": "Si", "second": "Al", "second_percent": 33, "third": null, "third_percent": 0, "fourth": null, "fourth_percent": 0, "nitrogen": 0}, "nominal_atomic_percent": {"Al": 11.64, "O": 64.73, "Si": 23.63}, "method": "One cell of this glass, which learned potentials quenched from the melt and DFT then relaxed. One cell's values scatter about the glass's. Springs kept the hot anions from pairing. So fast a quench leaves more disorder than a real glass has, and the composition may really crystallise or unmix. VASP then calculated the cells in r²SCAN+rVV10 at one k-point, without spin. A cell counts as relaxed if no force is over 0.15 eV/Å. A learned potential proposes how the ions follow a strain or a field, and directions in which it slides are pinned. That can leave one cell's modulus a fifth too high. The moduli are Voigt's averages, an upper bound. Neighbours are counted within 1.32 times the cation's usual distance to its three nearest anions, and their means are over the cations. The mean bond length averages each kind of bond's median. The formation energy is from the elements' crystals and molecules, whose runs had their own cutoff and k-meshes, with no correction. The electrons' responses are plain r²SCAN's. The spectrum is of independent electrons on a finer mesh, with the empty bands raised by HSE06's shift. Tauc's line is fitted where α is 30,000 to 200,000 per cm, and no gap is given where it ends well below the cells' lowest transitions. The index is at 633 nm, from ε∞ in a finite field, with that spectrum's dispersion.", "check_against_measurements": {"summary": "Against measurements on dense films and bulk glasses of oxides and oxynitrides, this method's mean error, and its root-mean-square error in a change, were: density 1% low and 5% (45 cases); Young's modulus 18% low and 21% (29 cases); index 1% high and 3% (34 cases); dielectric constant κ 3% low and 37% (76 cases); Tauc gap 13% low and 23% (31 cases, and 1 with no value). Over amorphous materials of all sorts, they were 1% high and 2% for 50 bond lengths, and 1% high and 13% for 53 coordination numbers. No formation energy or thermal conductivity was compared.", "properties": {"density": {"bar": "met", "least_change_taken_as_resolved": "12%"}, "Young's modulus": {"bar": "missed, with an error in a change of 21% (23% among films), against a bar of 11% and 64% for predicting no change", "least_change_taken_as_resolved": "26%"}, "refractive index": {"bar": "missed, with an error in a change of 4.1% among films, against a bar of 3.5% and 19% for predicting no change", "least_change_taken_as_resolved": "7%"}, "dielectric constant κ": {"bar": "missed, with an error in a change of 37% (45% among films), against a bar of 15% and 90% for predicting no change", "least_change_taken_as_resolved": "57%"}, "Tauc gap": {"bar": "missed, with an error in a change of 23%, against a bar of 9% and 39% for predicting no change", "least_change_taken_as_resolved": "26%"}, "mean bond length": {"bar": "missed, with an error in a change of 2.7% among films, against a bar of 2% and 22% for predicting no change", "least_change_taken_as_resolved": "4%"}, "mean coordination number": {"bar": "missed, with an error in a change of 13% (15% among films), against a bar of 10% and 69% for predicting no change", "least_change_taken_as_resolved": "17%"}}}, "atoms_in_the_cell": {"Al": 12, "O": 66, "Si": 24}, "density_g_per_cm3": 2.357, "youngs_modulus_gpa": 87.337, "mean_coordination": 4.028, "mean_bond_length_angstrom": 1.667, "formation_energy_ev_per_atom": -2.966, "static_dielectric_constant": 4.556, "refractive_index": 1.505, "tauc_gap_ev": 6.509, "bulk_modulus_gpa": 57.081, "shear_modulus_gpa": 35.075, "electronic_dielectric_constant": 2.237, "hse06_gap_between_levels_at_gamma_ev": 5.956, "failures": [], "structure_from_the_learned_potential": {"cubic_cell_side_angstrom": 11.326, "positions_angstrom": {"Al": [[1.173, 5.596, 7.484], [8.436, 1.544, 6.295], [5.037, 5.54, 1.899], [3.447, 9.929, 1.733], [6.358, 7.771, 5.758], [11.247, 10.571, 9.003], [7.608, 6.939, 10.963], [2.956, 3.14, 6.655], [2.828, 9.002, 4.925], [6.137, 7.145, 8.73], [4.332, 5.483, 7.049], [2.964, 10.336, 7.821]], "O": [[9.016, 8.198, 11.06], [7.664, 7.064, 4.884], [0.962, 2.55, 6.432], [10.523, 3.308, 4.497], [6.112, 4.223, 1.596], [11.221, 4.87, 6.559], [10.773, 9.601, 7.442], [7.549, 10.424, 0.196], [3.234, 8.094, 10.256], [0.99, 7.333, 7.328], [8.689, 11.252, 6.918], [7.941, 1.464, 4.618], [3.825, 1.919, 10.862], [10.938, 0.221, 3.161], [2.661, 4.935, 6.847], [0.076, 0.804, 8.325], [9.664, 2.613, 6.8], [10.688, 4.211, 2.118], [3.966, 4.906, 3.443], [5.477, 2.015, 8.892], [0.472, 8.136, 10.784], [1.545, 9.873, 9.283], [8.329, 0.657, 2.11], [1.288, 9.723, 4.391], [3.859, 11.263, 8.986], [10.489, 1.67, 1.144], [9.82, 10.354, 9.909], [5.405, 0.432, 4.636], [8.302, 4.25, 3.077], [10.128, 7.553, 8.812], [4.997, 6.385, 5.638], [4.82, 6.117, 8.516], [6.278, 10.413, 2.577], [0.86, 5.173, 9.137], [4.335, 6.234, 0.498], [4.621, 8.886, 1.005], [5.88, 9.194, 4.954], [3.176, 2.823, 4.918], [8.506, 5.474, 6.763], [10.006, 10.296, 1.14], [6.667, 8.039, 7.416], [2.937, 7.336, 4.353], [5.307, 6.863, 3.034], [7.671, 6.201, 9.302], [11.13, 0.25, 5.793], [6.033, 7.71, 10.466], [9.884, 7.588, 6.205], [6.654, 1.978, 6.545], [7.16, 3.875, 8.264], [2.174, 0.185, 6.785], [8.625, 3.535, 0.623], [2.024, 9.616, 0.756], [5.675, 2.978, 4.182], [7.79, 6.026, 1.037], [9.897, 5.8, 4.337], [3.288, 9.18, 6.59], [10.313, 5.965, 10.882], [4.828, 3.752, 6.923], [3.593, 0.277, 1.596], [3.828, 9.834, 3.562], [11.116, 3.521, 10.918], [2.975, 2.339, 8.24], [9.932, 9.797, 4.85], [5.959, 1.194, 0.993], [9.617, 4.432, 8.955], [3.946, 2.698, 2.178]], "Si": [[9.051, 9.912, 11.225], [9.891, 10.464, 6.315], [0.858, 1.003, 6.954], [10.882, 4.741, 9.911], [7.682, 4.49, 1.579], [5.983, 2.951, 7.724], [6.971, 0.027, 1.463], [5.396, 10.275, 3.934], [4.123, 3.241, 3.701], [8.967, 6.446, 5.509], [8.292, 5.014, 8.289], [1.898, 8.943, 10.654], [10.429, 7.469, 10.386], [10.857, 3.413, 6.081], [9.912, 0.397, 1.924], [4.242, 6.457, 4.151], [10.851, 7.895, 7.409], [9.859, 4.414, 3.509], [3.949, 1.527, 9.267], [10.212, 3.239, 0.889], [4.33, 1.548, 1.046], [6.375, 1.699, 4.836], [11.309, 10.565, 4.346], [4.502, 7.722, 11.266]]}}, "structure_relaxed_by_dft": {"cubic_cell_side_angstrom": 11.311, "positions_angstrom": {"Al": [[1.176, 5.609, 7.466], [8.422, 1.553, 6.295], [5.038, 5.518, 1.889], [3.433, 9.91, 1.738], [6.346, 7.761, 5.749], [11.23, 10.568, 8.999], [7.598, 6.929, 10.951], [2.945, 3.147, 6.653], [2.817, 8.986, 4.925], [6.139, 7.145, 8.718], [4.33, 5.484, 7.035], [2.949, 10.311, 7.818]], "O": [[9.001, 8.182, 11.043], [7.646, 7.058, 4.868], [0.968, 2.554, 6.426], [10.513, 3.297, 4.492], [6.098, 4.191, 1.583], [11.211, 4.877, 6.549], [10.753, 9.595, 7.442], [7.528, 10.403, 0.203], [3.237, 8.086, 10.233], [0.995, 7.345, 7.307], [8.67, 11.249, 6.92], [7.936, 1.461, 4.616], [3.81, 1.922, 10.85], [10.922, 0.219, 3.163], [2.661, 4.942, 6.829], [0.08, 0.81, 8.314], [9.648, 2.625, 6.799], [10.675, 4.195, 2.105], [3.968, 4.898, 3.437], [5.466, 2.008, 8.884], [0.475, 8.128, 10.759], [1.546, 9.859, 9.254], [8.319, 0.653, 2.113], [1.277, 9.696, 4.403], [3.851, 11.24, 8.981], [10.482, 1.652, 1.13], [9.802, 10.342, 9.9], [5.388, 0.438, 4.638], [8.287, 4.22, 3.066], [10.116, 7.531, 8.799], [4.996, 6.378, 5.624], [4.823, 6.117, 8.501], [6.26, 10.409, 2.581], [0.877, 5.189, 9.12], [4.331, 6.213, 0.49], [4.606, 8.861, 1.017], [5.855, 9.176, 4.947], [3.174, 2.82, 4.924], [8.486, 5.465, 6.748], [9.99, 10.264, 1.147], [6.665, 8.038, 7.402], [2.934, 7.326, 4.339], [5.31, 6.845, 3.014], [7.666, 6.201, 9.291], [11.12, 0.251, 5.792], [6.028, 7.704, 10.452], [9.865, 7.579, 6.195], [6.641, 1.986, 6.538], [7.158, 3.869, 8.267], [2.186, 0.187, 6.771], [8.621, 3.52, 0.604], [2.017, 9.614, 0.749], [5.671, 2.98, 4.178], [7.77, 6.006, 1.034], [9.879, 5.784, 4.324], [3.282, 9.152, 6.591], [10.311, 5.952, 10.878], [4.821, 3.758, 6.922], [3.608, 0.267, 1.597], [3.806, 9.823, 3.562], [11.119, 3.504, 10.887], [2.963, 2.339, 8.232], [9.904, 9.792, 4.852], [5.954, 1.205, 0.993], [9.622, 4.437, 8.936], [3.937, 2.689, 2.184]], "Si": [[9.03, 9.892, 11.213], [9.872, 10.459, 6.32], [0.869, 1.006, 6.947], [10.888, 4.738, 9.897], [7.671, 4.463, 1.565], [5.976, 2.952, 7.722], [6.959, 0.031, 1.463], [5.373, 10.266, 3.932], [4.116, 3.236, 3.701], [8.949, 6.438, 5.492], [8.29, 5.011, 8.28], [1.899, 8.936, 10.63], [10.416, 7.455, 10.376], [10.846, 3.416, 6.076], [9.903, 0.39, 1.921], [4.243, 6.451, 4.135], [10.832, 7.893, 7.397], [9.846, 4.396, 3.496], [3.938, 1.521, 9.259], [10.209, 3.221, 0.872], [4.325, 1.55, 1.046], [6.368, 1.699, 4.834], [11.289, 10.548, 4.348], [4.5, 7.706, 11.249]]}}, "run_times": ["melt and quench on the learned potential PET-MAD-S 1.6 (with VASP's single points, to correct its pressure), 5 runs (102 atoms): 2,657 to 6,260 s each on 4 vCPUs (AMD EPYC, Intel Xeon).", "r²SCAN+rVV10 relaxation in VASP, 6 runs (102 atoms): 228 to 1,161 s each on 16 vCPUs (AMD EPYC, Intel Xeon).", "r²SCAN response to a field in VASP, 4 runs (102 atoms): 692 to 1,538 s each on 16 vCPUs (AMD EPYC, Intel Xeon).", "r²SCAN+rVV10 force constants in VASP, 4 runs (102 atoms): 444 to 593 s each on 16 vCPUs (AMD EPYC, Intel Xeon).", "r²SCAN+rVV10 elastic constants in VASP, 6 runs (102 atoms): 639 to 1,081 s each on 16 vCPUs (AMD EPYC, Intel Xeon).", "HSE06 levels in VASP, 4 runs (102 atoms): 137 to 164 s each on 16 vCPUs (AMD EPYC).", "r²SCAN optical spectrum in VASP, 4 runs (102 atoms): 389 to 730 s each on 16 vCPUs (AMD EPYC).", "r²SCAN response to a field in VASP (again, by damped steps, as the Born charges had missed their sum rule), 2 runs (102 atoms): 1,189 to 1,974 s each on 16 vCPUs (AMD EPYC, Intel Xeon).", "melt and quench on the learned potential PET-MAD-S 1.6 (102 atoms): 4,333 s on 4 vCPUs (AMD EPYC)."]}